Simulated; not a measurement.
{"formula": "Y3MnFe8", "space_group": "R3m", "property": "Bader charges", "method": {"name": "r²SCAN, with Bader's analysis of the density", "program": "our DFT code", "known_error": "In our tests on over 100 crystals, our DFT code's and VASP's mean charges of an element differed by 0.01 e in the median, and by about 0.3 e at most, in perchlorates, where our DFT code's match a calculation with all the electrons."}, "notes": ["Sites are numbered by element in the order of the structure's list, and are given only where an element's atoms differ by 0.05 e or more.", "A Bader charge is not an oxidation state: in a salt it's usually smaller, and in an alloy it also counts how the atoms share the space.", "Our own script averages the atoms' charges, and gives any maximum of the density on a bond between two like atoms of a non-metal or metalloid to those atoms.", "Electrons between the atoms, as in an electride, count as an atom's unless the density has a maximum there.", "The remaining notes are on the crystal's structure and ground state.", "r²SCAN puts the magnetic metals Cr, Fe and Co too low in energy beside many of their compounds, so one that has been made can seem unstable, most of all where that element is among its competing phases.", "r²SCAN can give a metal moments that are too large, or that the real one lacks, and can choose the wrong order."], "values": {"mean_charges_e": {"Y": 1.42, "Mn": 0.22, "Fe": -0.56}, "charges_of_unlike_sites_e": {"Y1": 1.47, "Y2": 1.39, "Y3": 1.41, "Fe1": -0.45, "Fe2": -0.66, "Fe3": -0.54, "Fe4": -0.59}, "mean_basin_volumes_Å3": {"Y": 14.8, "Mn": 15.6, "Fe": 16.1}}, "structure": {"cell": {"a": 5.13, "c": 24.906}, "sites": [["Y", "3a", 0, 0, 0], ["Y", "3a", 0, 0, 0.1285], ["Y", "3a", 0, 0, 0.5099], ["Mn", "3a", 0, 0, 0.6328], ["Fe", "3a", 0, 0, 0.3171], ["Fe", "3a", 0, 0, 0.8175], ["Fe", "9b", 0.1671, 0.8329, 0.9019], ["Fe", "9b", 0.169, 0.831, 0.3976]], "relaxed_in": "r²SCAN", "starting_structure": "a calculated one from the Alexandria database"}, "ground_state": {"method": "r²SCAN", "program": "our DFT code", "energy_above_hull_meV_per_atom": 91, "magnetic_order": "ferrimagnetic"}, "run_times": {"this_property": ["Our DFT code, r²SCAN single point with Bader charges (12 atoms, 512 k-points, spin-polarised): 40 s on 16 vCPUs (AMD EPYC)."]}}